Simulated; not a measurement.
{"formula": "Sr4Mg6F19", "space_group": "I23", "property": "optical response and colour of a metal", "method": {"name": "r²SCAN", "program": "dft", "known_error": "In our tests on 21 metals, its reflectance near 633 nm missed the measured one by 4 percentage points in the median, but by 19 to 28 in copper, TiN and AuAl₂, and in an earlier test by 38 in VN."}, "notes": ["The spectrum is that of independent particles, without local fields or spin–orbit coupling. The free electrons' damping isn't calculated, but taken as 0.1 eV. The transitions between bands are smeared by 0.1 eV, and their lifetimes, which would smooth peaks and dips, are left out.", "A reflectance is a flat surface's at normal incidence, and the colour is that of its mirror reflection in daylight. They and ε are means over polarisations. The film is free-standing and has that mean ε, and the sunlight is AM1.5G. The sphere is far smaller than the wavelength, and a value for a range is a mean over photon energy.", "The lowest plasmon is taken as the first energy at which ε₁ rises through zero with an ε₂ under 2, or under 5 if that zero is sharp. The strongest peak of energy loss can lie far higher."], "caution": "The crystal's structure or ground state is in some doubt; see the notes after the results.", "values": {"unscreened_plasma_energy_of_free_electrons_eV": 2.06, "lowest_plasmon_eV": 1.38, "interband_onset_eV": 10.32, "width_of_clear_window_above_plasmon_eV": 8.94, "reflectance_percent": {"450 nm": 1, "550 nm": 0, "633 nm": 1, "650 nm": 2}, "permittivity_at_633_nm": {"ε1": 0.8, "ε2": 0.35}, "interband_ε2": {"0.5 eV": 0.35, "0.75 eV": 0.92, "1 eV": 0.52, "1.25 eV": 0.3, "1.5 eV": 0.47, "2 eV": 0.27, "3 eV": 0.12, "5 eV": 0.01}, "colour_CIELAB": {"L*": 5, "a*": 6, "b*": -4, "C*": 7}, "sunlight_absorbed_by_an_opaque_piece_percent": 77, "daylight_through_a_10_nm_film_percent": 97, "absorption_of_a_small_sphere_in_water_um2_per_um3": {"400 to 700 nm": 2.7, "700 to 1350 nm": 14}, "mean_interband_ε2_from_800_to_2500_nm": 0.54}, "structure": {"cell": {"a": 9.152}, "sites": [["Sr", "8c", 0.1637, 0.1637, 0.1637], ["Mg", "12e", 0.1627, 0.5, 0], ["F", "2a", 0, 0, 0], ["F", "12d", 0.3523, 0, 0], ["F", "24f", 0.0338, 0.2888, 0.6719]], "relaxed_in": "r²SCAN", "starting_structure": "a calculated one from the Alexandria database"}, "ground_state": {"method": "r²SCAN", "program": "dft", "energy_above_hull_meV_per_atom": 93, "magnetic_order": "none"}, "notes_on_the_results": {"notes": ["With the transitions between bands, the lowest plasmon lies at 1.38 eV, where the mean ε₁ rises through zero and ε₂, with the free electrons' part, is 0.42.", "Up to 8 eV, the mean ε₂ of the transitions between bands has local peaks of 0.94 at 0.7 eV and 0.56 at 1.6 eV. It first reaches 1 at 10.32 eV. It stays under 1 from the plasmon up to 10.32 eV, which is a clear window of 8.94 eV.", "Between 0.5 and 5 eV, a small sphere of it in water absorbs with its most prominent peak at 0.89 eV, where its cross-section for each volume is 69 μm² per μm³ and ε is −3.2 + 1.3i. The sphere's plasmon needs ε₁ near −3.5 and a small ε₂.", "The remaining notes are on the crystal's structure and ground state.", "The ground state's Fermi level lies about 1.1 eV above a gap of about 7.7 eV, with 1 electron between them for every 29 atoms.", "In our runs, under 1% of the halogen-rich crystals that began from a measured structure were metals without moments. So the real crystal may distort, split its valences or take moments, and have a gap, though HSE06 seldom opened one in such a metal's own structure."]}, "run_times": {"this_property": ["r²SCAN single point with independent-particle optics (29 atoms, 6×6×6 k-mesh, 257 bands, k·p interpolation between the k-points): 60 s on 16 vCPUs (AMD EPYC)."]}}